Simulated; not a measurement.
{"formula": "CaMn(CO3)2", "space_group": "R-3", "property": "orbital make-up of the electronic states", "method": {"name": "r²SCAN+U (U = 1.7 eV on Mn), with Löwdin's projections of the states", "program": "our DFT code", "known_error": "In our tests on eleven compounds of Cr to Ni, VASP's U, which acts on other orbitals than our DFT code's, gave the d states 1 to 9 points more of the valence edge, in one made the lowest empty state another band's, and moved the d states' centre up by up to 0.4 eV and the anion's p down by up to 0.6 in the five where those were compared, while another choice of orbitals often changes a share by 10 to 60% of itself."}, "notes": ["Our DFT code projects the states on free atoms' orbitals, made orthogonal by Löwdin's method, and our own script averages over energy, so counts and shares are approximate.", "A shell's centre is the mean energy of the middle 80% of its filled states, over all its element's atoms, and its marks are the means around their 10% and 90% points. Its count includes its share of the bonds, so a formally empty shell has one too.", "What a shell has below the lowest energy that is counted, as in the 2s bands of N, O and F, is left out, so its count can be short.", "Energies are from the valence-band top, and states are counted down to −12 eV. A shell may have gaps between its marks, so its centre is a mean and needn't be a level. Weight in a distant band can pull a mark far out, and the centre too.", "The U lowers the filled states of the shell that it acts on and raises the empty ones, so these figures depend on its size.", "The shares of the highest filled and the lowest empty state are means over any states that are degenerate with them. Those within 0.3 eV can differ, since a flatter band nearby can outweigh that state.", "The rest of the states lies in shells that aren't named, such as most elements' outer s, or in no orbital, as between the atoms. Most metals' empty p shells aren't projected on, so their neighbours' counts and shares take in part of that weight.", "The empty d shell of Ca is projected on for the shares, and not for the counts.", "The d shell of Ca is wide enough to take in part of the neighbours' states, so its weight in the filled states can be too high.", "The remaining notes are on the crystal's structure and ground state.", "In our tests on oxides of divalent Mn or Ni, the gap in r²SCAN with a U was mostly too narrow, by up to 1.8 eV.", "r²SCAN+U can choose the wrong magnetic order, or give one to a crystal that really has none."], "values": {"filled_shells": {"Mn 3d": {"electrons_per_atom": 5.2, "centre_eV": -2.0, "lower_mark_eV": -4.6, "upper_mark_eV": -0.1}, "C 2p": {"electrons_per_atom": 1.4, "centre_eV": -6.96, "lower_mark_eV": -7.5, "upper_mark_eV": -5.9}, "O 2p": {"electrons_per_atom": 4.9, "centre_eV": -4.13, "lower_mark_eV": -8.0, "upper_mark_eV": -1.4}}, "shares_within_0.3_eV_of_the_valence_band_top_percent": {"Mn 3d": 50, "O 2p": 44, "C 2p": 1, "Ca 3d": 1, "the rest": 4}, "shares_within_0.3_eV_of_the_conduction_band_bottom_percent": {"C 2p": 35, "Mn 3d": 26, "O 2p": 18, "Ca 3d": 2, "the rest": 19}, "shares_of_the_highest_filled_state_percent": {"O 2p": 52, "Mn 3d": 43, "C 2p": 1, "the rest": 3}, "shares_of_the_lowest_empty_state_percent": {"C 2p": 36, "Mn 3d": 25, "O 2p": 15, "the rest": 24}}, "structure": {"cell": {"a": 4.89, "c": 16.292}, "sites": [["Ca", "3a", 0, 0, 0], ["Mn", "3b", 0, 0, 0.5], ["C", "6c", 0, 0, 0.2454], ["O", "18f", 0.0194, 0.2722, 0.2462]], "relaxed_in": "r²SCAN+U (U = 1.7 eV on Mn)", "starting_structure": "a calculated one from the Open Quantum Materials Database"}, "ground_state": {"method": "r²SCAN+U", "program": "our DFT code", "energy_above_hull_meV_per_atom": 0, "magnetic_order": "antiferromagnetic"}, "run_times": {"this_property": ["Our DFT code, r²SCAN+U single point with density of states, 2 runs (20 atoms, 90 k-points, 910-point k-mesh for the density of states, spin-polarised): 57 to 96 s each on 16 vCPUs (AMD EPYC).", "Of these, the runs added for the analysis of the shells used 15 vCPU-minutes.", "Of these, the runs added for the analysis of the band edges used 26 vCPU-minutes."]}}